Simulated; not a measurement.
{"formula": "CaPd2P2", "space_group": "P4/nmm", "property": "orbital make-up of the electronic states", "method": {"name": "r²SCAN, with Löwdin's projections of the states", "program": "our DFT code", "known_error": "In our tests on 61 crystals, our DFT code and VASP agreed within 0.05 eV on a centre and 1 point on a share nine times in ten, but another choice of orbitals often changes a share by 10 to 60% of itself, and typically moves a centre by 0.1 eV, or by 0.3 for an early metal's d and 0.7 for a metal's p."}, "notes": ["Our DFT code projects the states on free atoms' orbitals, made orthogonal by Löwdin's method, and our own script averages over energy, so counts and shares are approximate.", "A shell's centre is the mean energy of the middle 80% of its filled states, over all its element's atoms, and its marks are the means around their 10% and 90% points. Its count includes its share of the bonds, so a formally empty shell has one too.", "Energies are from the Fermi level, and states are counted down to −12 eV, or −17 for P 3p. A shell may have gaps between its marks, so its centre is a mean and needn't be a level. Weight in a distant band can pull a mark far out, and the centre too.", "Densities of states are of both spins, and are converged to about 5%, except beside narrow peaks and in dips. Those at the Fermi level are averaged over about 0.1 eV, so beside a steep edge they take in its tail.", "The rest of the states lies in shells that aren't named, such as most elements' outer s, or in no orbital, as between the atoms. Most metals' empty p shells aren't projected on, so their neighbours' counts and shares take in part of that weight.", "The empty d shell of Ca is projected on for the shares, and not for the counts.", "The d shell of Ca is wide enough to take in part of the neighbours' states, so its weight at the Fermi level can be too high."], "caution": "The crystal's structure or ground state is in some doubt; see the notes after the results.", "values": {"filled_shells": {"Pd 4d": {"electrons_per_atom": 9.2, "centre_eV": -3.87, "lower_mark_eV": -5.9, "upper_mark_eV": -1.6}, "P 3p": {"electrons_per_atom": 3.8, "centre_eV": -3.96, "lower_mark_eV": -6.4, "upper_mark_eV": -0.6}}, "states_at_the_fermi_level_per_eV_per_atom": 0.4, "mean_states_per_eV_per_atom_in_ranges_from_the_fermi_level": {"−1.5 to 0 eV": 0.53, "−0.3 to 0 eV": 0.55, "0 to 0.3 eV": 0.33, "0 to 1.5 eV": 0.33}, "shares_at_the_fermi_level_percent": {"P 3p": 43, "Pd 4d": 32, "Ca 3d": 12, "the rest": 13}, "states_at_the_fermi_level_per_eV_per_atom_of_its_element": {"Ca 3d": 0.25, "Pd 4d": 0.32, "P 3p": 0.43}}, "structure": {"origin_choice": 2, "cell": {"a": 4.213, "c": 9.711}, "sites": [["Ca", "2c", 0.25, 0.25, 0.254], ["Pd", "2a", 0.75, 0.25, 0], ["Pd", "2c", 0.25, 0.25, 0.6224], ["P", "2b", 0.75, 0.25, 0.5], ["P", "2c", 0.25, 0.25, 0.8646]], "relaxed_in": "r²SCAN", "starting_structure": "a guess, made by putting other elements into a structure that a learned potential had relaxed, and scaling its cell"}, "ground_state": {"method": "r²SCAN", "program": "our DFT code", "energy_above_hull_meV_per_atom": 94, "magnetic_order": "none"}, "notes_on_the_results": {"notes": ["Within 1.5 eV of the Fermi level the density of states, per eV and atom and averaged over about 0.1 eV, is highest (0.61) at −0.20 eV. Within 1.5 eV of the Fermi level it is lowest (0.26) at +0.50 eV.", "The remaining notes are on the crystal's structure and ground state.", "The crystal lies 94 meV per atom above another structure of this formula, one from the Materials Project in space group I4/mmm."]}, "run_times": {"this_property": ["Our DFT code, r²SCAN single point with density of states, 2 runs (10 atoms, 324 k-points, 1,792-point k-mesh for the density of states): 23 to 26 s each on 16 vCPUs (Intel Xeon).", "Of these, the runs added for the analysis of the shells (methods run: r²SCAN) used 6.9 vCPU-minutes.", "Of these, the runs added for the analysis of the Fermi level (methods run: r²SCAN) used 6.1 vCPU-minutes.", "A calculation may also rest on runs that weren't added for it."]}}